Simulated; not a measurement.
{"material": "amorphous SiO₂/largely crystalline HfO₂ with an oxide layer of 75% Nb and 25% Sc", "family": "dipole layers between amorphous silica and largely crystalline hafnia", "design": {"dopant": "Sc", "codopant": "Nb", "share": 75}, "added_cations_1e14_per_cm2": {"Nb": 5.44, "Sc": 1.81}, "method": "Learned potentials made this structure. NEP89 quenched the two films, and PET-MAD relaxed them, and then, with every mass set to 25 u, melted the middle of the stack at 5000 K, held it at 3200 K for 4.5 ps, cooled it to 1400 K in 9 ps and then to 100 K, and relaxed it. r²SCAN at 500 eV (PAW, Γ point, dipole correction) then relaxed it for up to 12 steps, towards 0.12 eV/Å. Atoms tagged 0 stayed where the potentials put them, and those tagged 2 moved as one body. The undoped stacks' and crystalline oxides' values were calculated beforehand in the DFT code, with the same PAW files. A threshold shift is the vacuum step of a blank, which is the same stack with a layer of HfO₂, less this stack's.", "check_against_measurements": "This method missed its check: for six elements, differences between mean shifts were 0.32 V off, where 0.25 was allowed and predicting no change gives 0.44. That supports a large change's direction, and not its size. The other quantities are unchecked. No measured shift was compared for Nb. Measured with Sc alone, in other stacks: −0.05 V for a whole film of its oxide, with fixed charge taken out (Adachi et al., ECS Transactions 11(4), 157, 2007).", "limits": "There is no silicon channel, gate metal or fixed charge, and the layer was put at the interface by hand. The potentials have no explicit long-range electrostatics. PET-MAD's energies favour large dipoles more than r²SCAN's do, so it probably exaggerates differences between layers. The slab's free faces can set its gap. The melt's height is fixed by an assumed volume for each oxide, which the added thickness mostly repeats.", "note": "This is one small glass. Its step scatters from glass to glass by 0.6 to 1.2 V, depending on the layer, so only the mean of many is a prediction. A state's shares are as the DFT code divides it among the atoms, and another division would give other shares.", "zero_of_the_shifts": "The blank only adds HfO₂ to HfO₂, which should shift nothing, yet its vacuum step lies 0.26 ± 0.05 V from that of the stack with no layer, for an unknown cause. So the zero of these shifts is unsure by about that much, and those from the blank were mostly more negative than the measured ones. This layer's mean shift is negative from the blank and positive from the stack with no layer, so the calculation doesn't show which way it moves a threshold.", "threshold_shift_of_all_cells_V": {"mean": -0.205, "standard_error": 0.066, "cells": 126, "mean_from_the_stack_with_no_layer": 0.056}, "r2SCAN": {"vacuum_step_hafnia_less_silica_eV": -0.77, "slab_gap_eV": 2.767, "highest_filled_state_shares": {"O": 0.95, "Si": 0.0, "Hf": 0.05, "Nb": 0.0, "Sc": 0.0}, "lowest_empty_state_shares": {"O": 0.33, "Si": 0.01, "Hf": 0.02, "Nb": 0.63, "Sc": 0.01}, "threshold_shift_V": -0.205, "largest_force_left_eV_per_angstrom": 0.098, "dopants": {"Nb": {"effective_coordination_number": 4.56, "oxygen_bond_angstrom": 1.911, "share_of_its_oxygens_on_Si": 0.3, "share_of_its_oxygens_on_Hf": 0.59}, "Sc": {"effective_coordination_number": 4.5, "oxygen_bond_angstrom": 2.053, "share_of_its_oxygens_on_Si": 0.2, "share_of_its_oxygens_on_Hf": 0.8}}, "Si_O_Si_bridges": 42, "oxygens_on_one_Si": 12, "O_O_bonds": 0}, "structure_from_the_learned_potentials": {"cell_angstrom": [10.5, 10.5, 30.0], "elements": "O O O O O O Si O Si Si Si O O O O O Si Si Si O O O O O O Si Si Si O O O Si O O O O Si O O O O Si O O O O Si Si O O Si Si O O Si O O O O O Si Si Si Si O O O Si O O O Si O O Hf O O Hf O Hf O O O Hf O Hf O O O O Hf O Hf Hf Hf Hf O O O O O O Hf O O O Hf O Hf O O O O Hf O O Hf Hf O O O Hf O O Hf O Hf O O O Hf Hf O O O Hf Hf O O O O Hf O O O O Nb O O O Nb Sc O O Nb O O O Nb Sc O Nb O O O O O O O Nb", "tags": "10111001101101000101001001100010000101111001000010001111001111100101010121112212222122111221211121121122211112112222121221122112211122122111222111111111111111111111111111", "positions_angstrom": [[7.946, 2.258, 10.409], [5.072, 6.774, 6.661], [4.217, 6.276, 10.81], [5.02, 3.942, 11.592], [10.435, 8.805, 12.432], [7.881, 7.636, 6.324], [1.552, 8.604, 6.666], [6.238, 0.864, 11.715], [3.028, 5.604, 9.867], [4.148, 9.952, 6.499], [7.723, 1.456, 11.828], [0.328, 7.042, 14.594], [2.979, 3.093, 6.568], [2.954, 2.263, 12.324], [3.766, 5.393, 8.391], [9.77, 1.144, 8.755], [4.413, 2.364, 6.8], [5.158, 10.276, 11.262], [8.202, 1.289, 9.159], [2.677, 4.163, 10.559], [1.189, 4.68, 8.15], [5.832, 3.13, 6.492], [1.145, 2.93, 14.161], [2.469, 7.542, 7.531], [9.342, 5.638, 5.602], [0.66, 8.422, 13.809], [1.829, 1.724, 13.347], [9.357, 4.074, 6.049], [6.7, 7.83, 8.515], [0.802, 9.751, 7.53], [1.565, 6.363, 9.83], [0.252, 5.694, 9.011], [4.373, 0.968, 5.951], [9.897, 6.681, 8.01], [2.63, 5.498, 6.068], [5.842, 8.977, 10.623], [3.447, 0.871, 8.953], [4.41, 9.109, 15.543], [0.49, 10.016, 10.223], [10.278, 4.405, 15.874], [8.311, 7.826, 10.541], [7.42, 2.819, 6.771], [1.883, 1.278, 8.769], [2.266, 8.334, 13.498], [0.444, 3.66, 5.961], [4.423, 2.023, 8.388], [1.805, 4.212, 6.693], [0.62, 0.262, 8.769], [4.602, 9.732, 12.684], [3.784, 10.035, 8.091], [9.432, 7.019, 6.47], [6.34, 7.835, 6.938], [0.806, 0.835, 12.494], [9.587, 5.448, 10.162], [7.204, 8.724, 9.767], [6.376, 1.759, 20.707], [8.34, 2.939, 5.363], [7.462, 1.465, 7.705], [8.88, 6.23, 12.642], [3.935, 0.45, 10.448], [3.429, 3.743, 11.928], [8.473, 6.275, 11.089], [1.22, 3.619, 15.641], [3.541, 6.37, 7.116], [8.438, 3.956, 7.447], [7.746, 10.222, 9.457], [2.795, 9.296, 5.793], [5.453, 5.529, 11.621], [5.598, 9.187, 6.373], [4.556, 0.859, 16.63], [0.24, 7.899, 5.927], [10.389, 10.254, 11.709], [7.756, 3.12, 22.618], [6.724, 6.454, 17.871], [9.858, 10.492, 19.834], [0.627, 6.414, 17.481], [7.756, 10.121, 22.619], [3.918, 1.366, 23.116], [2.144, 8.314, 16.8], [1.252, 6.615, 24.211], [7.8, 1.368, 24.576], [10.284, 6.617, 22.817], [10.283, 3.117, 22.819], [7.925, 3.122, 20.428], [2.547, 4.866, 24.587], [1.252, 3.115, 24.211], [9.123, 8.043, 20.971], [2.963, 2.84, 19.147], [9.052, 1.523, 20.948], [7.799, 4.868, 24.574], [6.507, 3.115, 24.206], [9.742, 8.85, 18.25], [9.17, 4.866, 23.103], [7.697, 6.457, 20.572], [4.584, 3.033, 20.268], [2.563, 10.276, 20.484], [0.106, 1.366, 24.632], [7.998, 3.894, 18.331], [2.461, 4.672, 15.881], [5.36, 1.365, 24.637], [2.455, 0.132, 18.444], [3.871, 8.582, 20.98], [1.253, 10.115, 24.212], [0.106, 4.867, 24.633], [2.506, 6.619, 22.63], [1.439, 2.418, 16.695], [3.744, 9.487, 17.476], [3.955, 4.832, 21.037], [9.685, 4.894, 17.793], [10.282, 10.116, 22.82], [8.934, 4.796, 21.019], [6.407, 4.702, 20.19], [5.03, 10.116, 22.824], [6.506, 6.615, 24.205], [2.547, 1.369, 24.588], [5.359, 8.365, 24.636], [0.083, 8.212, 16.506], [9.17, 1.366, 23.104], [4.072, 7.74, 18.362], [2.505, 3.12, 22.628], [7.757, 6.62, 22.618], [3.869, 6.679, 20.185], [5.398, 5.936, 13.24], [2.547, 8.368, 24.585], [3.919, 8.366, 23.114], [1.108, 1.185, 20.383], [7.719, 8.298, 18.037], [5.36, 4.866, 24.636], [7.799, 8.367, 24.573], [7.154, 1.917, 16.141], [6.232, 10.195, 20.617], [2.725, 6.38, 17.342], [0.105, 8.365, 24.633], [5.031, 3.116, 22.824], [0.334, 3.773, 18.845], [6.507, 10.115, 24.206], [9.17, 8.366, 23.103], [4.009, 6.542, 15.701], [3.927, 1.233, 21.041], [6.532, 8.02, 20.007], [5.031, 6.615, 22.822], [3.918, 4.865, 23.115], [2.505, 10.122, 22.629], [2.077, 6.522, 19.518], [7.756, 2.343, 13.165], [6.923, 5.69, 10.982], [6.065, 4.746, 17.949], [0.321, 9.496, 14.979], [4.289, 5.269, 18.473], [2.63, 0.73, 14.377], [6.094, 0.975, 17.462], [0.197, 7.385, 19.769], [5.608, 4.456, 16.165], [0.923, 9.128, 20.275], [3.483, 9.596, 14.107], [8.722, 7.351, 16.263], [5.653, 2.706, 18.459], [3.045, 4.739, 13.186], [1.316, 2.125, 18.598], [9.083, 6.035, 14.552], [10.157, 1.09, 18.288], [6.824, 3.067, 14.679], [5.057, 3.222, 14.177], [6.79, 9.708, 17.02], [8.879, 0.321, 11.859], [7.793, 10.177, 19.408], [7.781, 4.577, 14.836], [5.113, 10.344, 18.969], [8.982, 6.456, 18.982], [4.288, 5.113, 14.606]]}, "structure_after_r2SCAN": {"cell_angstrom": [10.5, 10.5, 30.0], "elements": "O O O O O O Si O Si Si Si O O O O O Si Si Si O O O O O O Si Si Si O O O Si O O O O Si O O O O Si O O O O Si Si O O Si Si O O Si O O O O O Si Si Si Si O O O Si O O O Si O O Hf O O Hf O Hf O O O Hf O Hf O O O O Hf O Hf Hf Hf Hf O O O O O O Hf O O O Hf O Hf O O O O Hf O O Hf Hf O O O Hf O O Hf O Hf O O O Hf Hf O O O Hf Hf O O O O Hf O O O O Nb O O O Nb Sc O O Nb O O O Nb Sc O Nb O O O O O O O Nb", "tags": "10111001101101000101001001100010000101111001000010001111001111100101010121112212222122111221211121121122211112112222121221122112211122122111222111111111111111111111111111", "positions_angstrom": [[7.966, 2.241, 10.421], [5.072, 6.774, 6.661], [4.212, 6.214, 10.835], [5.008, 3.848, 11.504], [10.403, 8.702, 12.428], [7.881, 7.636, 6.324], [1.552, 8.604, 6.666], [6.259, 0.848, 11.715], [3.024, 5.577, 9.875], [4.148, 9.952, 6.499], [7.758, 1.408, 11.83], [0.352, 6.85, 14.516], [2.979, 3.093, 6.568], [2.949, 2.157, 12.237], [3.766, 5.393, 8.391], [9.77, 1.144, 8.755], [4.413, 2.364, 6.8], [5.17, 10.27, 11.259], [8.202, 1.289, 9.159], [2.655, 4.126, 10.535], [1.189, 4.68, 8.15], [5.832, 3.13, 6.492], [1.188, 2.762, 14.134], [2.469, 7.542, 7.531], [9.342, 5.638, 5.602], [0.676, 8.255, 13.769], [1.879, 1.581, 13.3], [9.357, 4.074, 6.049], [6.7, 7.83, 8.515], [0.802, 9.751, 7.53], [1.567, 6.354, 9.827], [0.252, 5.694, 9.011], [4.373, 0.968, 5.951], [9.897, 6.681, 8.01], [2.63, 5.498, 6.068], [5.84, 8.984, 10.583], [3.447, 0.871, 8.953], [4.376, 8.865, 15.473], [0.483, 9.957, 10.192], [10.347, 4.174, 15.857], [8.29, 7.794, 10.552], [7.42, 2.819, 6.771], [1.883, 1.278, 8.769], [2.268, 8.189, 13.387], [0.444, 3.66, 5.961], [4.423, 2.023, 8.388], [1.805, 4.212, 6.693], [0.62, 0.262, 8.769], [4.647, 9.659, 12.663], [3.784, 10.035, 8.091], [9.432, 7.019, 6.47], [6.34, 7.835, 6.938], [0.839, 0.685, 12.481], [9.584, 5.43, 10.147], [7.21, 8.716, 9.766], [6.435, 1.456, 20.685], [8.34, 2.939, 5.363], [7.462, 1.465, 7.705], [8.828, 6.13, 12.624], [3.952, 0.439, 10.435], [3.426, 3.648, 11.882], [8.443, 6.228, 11.07], [1.276, 3.379, 15.638], [3.541, 6.37, 7.116], [8.438, 3.956, 7.447], [7.762, 10.206, 9.431], [2.795, 9.296, 5.793], [5.453, 5.428, 11.608], [5.598, 9.187, 6.373], [4.594, 0.581, 16.634], [0.24, 7.899, 5.927], [10.387, 10.146, 11.693], [7.818, 2.827, 22.602], [6.781, 6.148, 17.797], [9.911, 10.161, 19.853], [0.675, 6.136, 17.479], [7.818, 9.828, 22.603], [3.98, 1.073, 23.1], [2.209, 8.008, 16.808], [1.314, 6.322, 24.195], [7.862, 1.075, 24.56], [10.346, 6.324, 22.801], [10.345, 2.824, 22.803], [7.984, 2.824, 20.433], [2.609, 4.573, 24.571], [1.314, 2.822, 24.195], [9.193, 7.745, 20.942], [2.991, 2.526, 19.135], [9.114, 1.234, 20.921], [7.861, 4.574, 24.558], [6.569, 2.822, 24.189], [9.81, 8.55, 18.244], [9.232, 4.573, 23.087], [7.77, 6.157, 20.568], [4.614, 2.73, 20.255], [2.624, 9.975, 20.461], [0.168, 1.073, 24.616], [8.034, 3.591, 18.292], [2.53, 4.42, 15.88], [5.422, 1.072, 24.621], [2.528, -0.183, 18.419], [3.974, 8.309, 20.96], [1.315, 9.822, 24.196], [0.168, 4.574, 24.617], [2.568, 6.326, 22.614], [1.476, 2.152, 16.666], [3.82, 9.185, 17.45], [4.03, 4.541, 21.017], [9.706, 4.614, 17.747], [10.344, 9.822, 22.804], [9.001, 4.5, 21.004], [6.483, 4.412, 20.156], [5.092, 9.822, 22.808], [6.568, 6.321, 24.189], [2.609, 1.076, 24.572], [5.421, 8.071, 24.62], [0.162, 7.944, 16.5], [9.232, 1.073, 23.088], [4.151, 7.453, 18.353], [2.567, 2.827, 22.612], [7.819, 6.326, 22.602], [3.967, 6.392, 20.167], [5.433, 5.766, 13.235], [2.609, 8.075, 24.569], [3.981, 8.072, 23.098], [1.166, 0.873, 20.36], [7.775, 8.0, 18.03], [5.422, 4.572, 24.62], [7.861, 8.074, 24.557], [7.151, 1.632, 16.085], [6.251, 9.897, 20.612], [2.787, 6.09, 17.355], [0.167, 8.071, 24.617], [5.093, 2.822, 22.808], [0.335, 3.467, 18.789], [6.569, 9.821, 24.19], [9.232, 8.072, 23.087], [4.109, 6.297, 15.733], [3.992, 0.923, 21.019], [6.583, 7.685, 19.97], [5.093, 6.322, 22.806], [3.98, 4.572, 23.099], [2.567, 9.829, 22.613], [2.167, 6.243, 19.496], [7.849, 2.285, 13.167], [6.906, 5.626, 10.934], [6.13, 4.443, 17.938], [0.418, 9.28, 15.002], [4.361, 4.977, 18.478], [2.7, 0.599, 14.32], [6.137, 0.691, 17.451], [0.27, 7.074, 19.718], [5.583, 4.124, 16.161], [0.998, 8.808, 20.256], [3.486, 9.434, 14.046], [8.792, 7.103, 16.248], [5.688, 2.406, 18.454], [3.073, 4.585, 13.18], [1.34, 1.822, 18.575], [9.094, 5.858, 14.528], [10.228, 0.732, 18.278], [6.875, 2.896, 14.715], [5.154, 3.034, 14.079], [6.794, 9.393, 17.022], [8.888, 0.247, 11.828], [7.843, 9.844, 19.418], [7.818, 4.418, 15.0], [5.168, 10.058, 18.958], [9.021, 6.168, 18.953], [4.336, 4.898, 14.606]]}, "run_times": ["melt and quench of 2 cells with the learned potential PET-MAD, 64 runs (170 atoms): 2,147 to 6,907 s each on 4 vCPUs (AMD EPYC, Intel Xeon).", "r²SCAN relaxation, 126 runs (170 atoms): 148 to 974 s each on 16 vCPUs (AMD EPYC, Intel Xeon).", "HSE06 single point, 4 runs (170 atoms): 543 to 800 s each on 16 vCPUs (AMD EPYC, Intel Xeon)."]}